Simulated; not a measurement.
{"formula": "C17H16O2", "space_group": "P-1", "property": "electric field gradients and quadrupole couplings", "method": {"name": "r²SCAN+rVV10", "program": "dft", "known_error": "In our tests on 74 crystals, 83 quadrupole couplings of various elements lay typically 10% from the measured ones, and within 25% four times in five, though small ones can be far off."}, "notes": ["The gradients are for atoms at rest. Vzz is the tensor's principal value of largest size. A coupling is the size of eQVzz/h, for the isotope's tabulated quadrupole moment Q (Stone, IAEA, INDC(NDS)-0833, 2021). A site's number counts its element's sites in the structure's order.", "Our tests had no ²H. Where water or a CH₃, NH₃ or NH₄ group turns, a measured coupling is an average, and can be far smaller.", "The remaining notes are on the crystal's structure and ground state.", "In a crystal of molecules, the gap in r²SCAN+rVV10 was typically 35 to 45% narrower than by G₀W₀ in our tests."], "caution": "Some of these results are doubtful; see the notes after them.", "structure": {"cell": {"a": 5.805, "b": 9.401, "c": 12.456, "alpha": 112.28, "beta": 92.03, "gamma": 98.44}, "sites": [["C", "2i", 0.0088, -0.0067, 0.2195], ["C", "2i", 0.0108, 0.2857, 0.1672], ["C", "2i", 0.0292, 0.8729, 0.2563], ["C", "2i", 0.1518, 0.1622, 0.1117], ["C", "2i", 0.179, 0.0399, 0.1574], ["C", "2i", 0.2203, 0.7966, 0.2315], ["C", "2i", 0.2182, 0.5812, 0.4344], ["C", "2i", 0.2176, 0.7317, 0.5147], ["C", "2i", 0.2742, 0.3332, 0.1786], ["C", "2i", 0.3714, 0.9631, 0.1337], ["C", "2i", 0.3916, 0.8423, 0.17], ["C", "2i", 0.372, 0.411, 0.1027], ["C", "2i", 0.384, 0.1935, 0.5151], ["C", "2i", 0.3844, 0.3443, 0.5956], ["C", "2i", 0.4159, 0.3762, 0.2941], ["C", "2i", 0.417, 0.5409, 0.3785], ["C", "2i", 0.4172, 0.845, 0.5407], ["H", "2i", 0.0605, 0.7116, 0.753], ["H", "2i", 0.0935, 0.6765, 0.8872], ["H", "2i", 0.1067, 0.1627, 0.6969], ["H", "2i", 0.0624, 0.4932, 0.4156], ["H", "2i", 0.0609, 0.7603, 0.5573], ["H", "2i", 0.1438, 0.9505, 0.7629], ["H", "2i", 0.1525, 0.125, 0.0179], ["H", "2i", 0.2368, 0.7032, 0.2606], ["H", "2i", 0.228, 0.1052, 0.4949], ["H", "2i", 0.2295, 0.3743, 0.6393], ["H", "2i", 0.3103, 0.4438, 0.962], ["H", "2i", 0.3448, 0.2952, 0.3334], ["H", "2i", 0.4201, 0.9623, 0.6041], ["H", "2i", 0.4046, 0.6412, 0.7218], ["H", "2i", 0.5072, -0.0006, 0.0871], ["H", "2i", 0.5424, 0.7844, 0.1513], ["O", "2i", 0.2298, 0.3922, 0.0122], ["O", "2i", 0.4262, 0.5147, 0.8765]], "relaxed_in": "r²SCAN+rVV10", "starting_structure": "a measured one from the Crystallography Open Database"}, "values": {"sites": {"C1": {"Vzz_1e21_V_per_m2": 2.74, "asymmetry": 0.19}, "C2": {"Vzz_1e21_V_per_m2": 1.91, "asymmetry": 0.32}, "C3": {"Vzz_1e21_V_per_m2": 3.03, "asymmetry": 0.16}, "C4": {"Vzz_1e21_V_per_m2": 2.12, "asymmetry": 0.13}, "C5": {"Vzz_1e21_V_per_m2": 2.57, "asymmetry": 0.5}, "C6": {"Vzz_1e21_V_per_m2": 3.09, "asymmetry": 0.08}, "C7": {"Vzz_1e21_V_per_m2": 2.7, "asymmetry": 0.21}, "C8": {"Vzz_1e21_V_per_m2": 2.91, "asymmetry": 0.19}, "C9": {"Vzz_1e21_V_per_m2": 1.8, "asymmetry": 0.7}, "C10": {"Vzz_1e21_V_per_m2": 2.65, "asymmetry": 0.26}, "C11": {"Vzz_1e21_V_per_m2": 3.1, "asymmetry": 0.1}, "C12": {"Vzz_1e21_V_per_m2": 3.81, "asymmetry": 0.83}, "C13": {"Vzz_1e21_V_per_m2": 2.95, "asymmetry": 0.17}, "C14": {"Vzz_1e21_V_per_m2": 2.84, "asymmetry": 0.17}, "C15": {"Vzz_1e21_V_per_m2": -1.01, "asymmetry": 0.81}, "C16": {"Vzz_1e21_V_per_m2": 2.9, "asymmetry": 0.34}, "C17": {"Vzz_1e21_V_per_m2": 2.95, "asymmetry": 0.08}, "H1": {"Vzz_1e21_V_per_m2": 2.92, "asymmetry": 0.06, "isotope": "2H", "quadrupole_coupling_size_MHz": 0.202, "highest_NQR_line_MHz": 0.154}, "H2": {"Vzz_1e21_V_per_m2": 2.86, "asymmetry": 0.05, "isotope": "2H", "quadrupole_coupling_size_MHz": 0.198, "highest_NQR_line_MHz": 0.151}, "H3": {"Vzz_1e21_V_per_m2": 2.87, "asymmetry": 0.06, "isotope": "2H", "quadrupole_coupling_size_MHz": 0.199, "highest_NQR_line_MHz": 0.152}, "H4": {"Vzz_1e21_V_per_m2": 2.89, "asymmetry": 0.07, "isotope": "2H", "quadrupole_coupling_size_MHz": 0.2, "highest_NQR_line_MHz": 0.153}, "H5": {"Vzz_1e21_V_per_m2": 2.86, "asymmetry": 0.05, "isotope": "2H", "quadrupole_coupling_size_MHz": 0.198, "highest_NQR_line_MHz": 0.151}, "H6": {"Vzz_1e21_V_per_m2": 2.86, "asymmetry": 0.06, "isotope": "2H", "quadrupole_coupling_size_MHz": 0.198, "highest_NQR_line_MHz": 0.151}, "H7": {"Vzz_1e21_V_per_m2": 2.81, "asymmetry": 0.08, "isotope": "2H", "quadrupole_coupling_size_MHz": 0.194, "highest_NQR_line_MHz": 0.149}, "H8": {"Vzz_1e21_V_per_m2": 2.86, "asymmetry": 0.06, "isotope": "2H", "quadrupole_coupling_size_MHz": 0.198, "highest_NQR_line_MHz": 0.151}, "H9": {"Vzz_1e21_V_per_m2": 2.88, "asymmetry": 0.05, "isotope": "2H", "quadrupole_coupling_size_MHz": 0.199, "highest_NQR_line_MHz": 0.152}, "H10": {"Vzz_1e21_V_per_m2": 2.86, "asymmetry": 0.07, "isotope": "2H", "quadrupole_coupling_size_MHz": 0.198, "highest_NQR_line_MHz": 0.152}, "H11": {"Vzz_1e21_V_per_m2": 2.26, "asymmetry": 0.15, "isotope": "2H", "quadrupole_coupling_size_MHz": 0.156, "highest_NQR_line_MHz": 0.123}, "H12": {"Vzz_1e21_V_per_m2": 2.7, "asymmetry": 0.03, "isotope": "2H", "quadrupole_coupling_size_MHz": 0.186, "highest_NQR_line_MHz": 0.141}, "H13": {"Vzz_1e21_V_per_m2": 2.88, "asymmetry": 0.06, "isotope": "2H", "quadrupole_coupling_size_MHz": 0.199, "highest_NQR_line_MHz": 0.153}, "H14": {"Vzz_1e21_V_per_m2": 2.79, "asymmetry": 0.04, "isotope": "2H", "quadrupole_coupling_size_MHz": 0.193, "highest_NQR_line_MHz": 0.147}, "H15": {"Vzz_1e21_V_per_m2": 2.88, "asymmetry": 0.06, "isotope": "2H", "quadrupole_coupling_size_MHz": 0.199, "highest_NQR_line_MHz": 0.152}, "H16": {"Vzz_1e21_V_per_m2": 2.87, "asymmetry": 0.05, "isotope": "2H", "quadrupole_coupling_size_MHz": 0.198, "highest_NQR_line_MHz": 0.151}, "O1": {"Vzz_1e21_V_per_m2": 12.6, "asymmetry": 0.15, "Vzz_axis": "at 45° to the line to its nearest atom, an H", "isotope": "17O", "quadrupole_coupling_size_MHz": 7.81, "highest_NQR_line_MHz": 2.33}, "O2": {"Vzz_1e21_V_per_m2": -13.1, "asymmetry": 0.4, "Vzz_axis": "at 86° to its shortest bond (to C)", "isotope": "17O", "quadrupole_coupling_size_MHz": 8.1, "highest_NQR_line_MHz": 2.36}}}, "ground_state": {"method": "r²SCAN+rVV10", "program": "dft", "energy_above_hull_meV_per_atom": 162, "magnetic_order": "none"}, "notes_on_the_results": {"notes": ["By Löwdin's projections, O1's p orbital along the axis of Vzz holds 1.36 electrons, and the two across it 1.73 each on average; O2's p orbital along the axis of Vzz holds 1.80 electrons, and the two across it 1.50 each on average. These counts move charge from anions to cations, so they compare only between sites with like neighbours, and to about 0.03 electron. In our tests such counts followed large changes of a gradient, but not always those of about 10%.", "Where the asymmetry is near 1, Vzz's sign and axis say little.", "The remaining notes are on the crystal's structure and ground state.", "Its volume ends 7% smaller than in the measured structure from which it began. The calculation leaves out thermal and zero-point expansion."]}, "run_times": {"this_property": ["r²SCAN+rVV10 single point with electric field gradients (70 atoms, 72 k-points): 34 s on 16 vCPUs (Intel Xeon).", "r²SCAN+rVV10 single point (70 atoms, 72 k-points): 54 s on 16 vCPUs (Intel Xeon).", "Together these used 23 vCPU-minutes."]}}